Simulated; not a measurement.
{"formula": "Sc2RuAg", "space_group": "Fm-3m", "property": "relaxed structure and formation energy", "method": {"name": "r²SCAN", "program": "dft", "known_error": "On alloys and other crystals with few anions or none in our tests, it missed measured formation enthalpies by 0.05 eV per atom and volumes by 1.5% on average. Its competing phases and elements may have used any of our builds. Put on one zero, their energies agreed within 0.13 meV per atom in nine of ten, but about one magnetic run in fifty ended in another state."}, "notes": ["A learned potential took the relaxation's first steps, and DFT finished it. No distortion of lower symmetry was looked for, except any that an order of spins or orbitals brings, so the crystal may be unstable against one.", "The hull is built from a list of measured and predicted phases of these elements, in the same method. Most of those were relaxed by a learned potential and then loosely by DFT, which in a few left the potential's cell as it was.", "In our tests the cohesive energies of 22 transition metals missed by 0.4 eV per atom on average, and a compound carries its elements' errors in proportion.", "The states at the Fermi level are averaged over about 0.1 eV.", "The formation energy is relative to hcp Sc (ferromagnetic in r²SCAN, unlike the real metal; the moments lower that metal by about 40 meV per Sc atom), hcp Ru and fcc Ag.", "The relaxed crystal is itself among the listed phases, one from the Materials Project."], "caution": "Some of these results are doubtful; see the notes after them.", "structure": {"cell": {"a": 6.582}, "sites": [["Sc", "8c", 0.25, 0.25, 0.25], ["Ru", "4a", 0, 0, 0], ["Ag", "4b", 0.5, 0.5, 0.5]], "relaxed_in": "r²SCAN", "before_relaxation": {"source": "a calculated one from the Materials Project", "space_group": "Fm-3m", "cell": {"a": 6.592}, "sites": [["Sc", "8c", 0.25, 0.25, 0.25], ["Ru", "4a", 0, 0, 0], ["Ag", "4b", 0.5, 0.5, 0.5]]}}, "values": {"formation_energy_eV_per_atom": -0.443, "energy_above_hull_meV_per_atom": 80, "cohesive_energy_eV_per_atom": 4.75, "band_gap_eV": 0.0, "states_at_fermi_level_per_eV_per_atom": 0.56, "unenhanced_sommerfeld_coefficient_mJ_per_K2_per_mol_of_atoms": 1.33, "density_g_per_cm3": 6.96, "volume_Å3_per_atom": 17.82, "magnetic_order": "none", "dimensions_of_bonding": 3, "is_polar": false, "nearest_neighbours_Å": {"Sc–Ag": 2.85, "Sc–Ru": 2.85}, "neighbours": {"Sc": "4 Ru at 2.85 Å, 4 Ag at 2.85 Å and 6 Sc at 3.29 Å", "Ru": "8 Sc at 2.85 Å and 6 Ag at 3.29 Å", "Ag": "8 Sc at 2.85 Å and 6 Ru at 3.29 Å"}, "lowest_mixture_of_other_formulas": [{"formula": "Sc3Ru2Ag", "space_group": "P4/mmm", "share_of_atoms": 0.5, "formation_energy_eV_per_atom": -0.557, "structure_is_from": "Alexandria"}, {"formula": "Sc3RuAg2", "space_group": "P4/mmm", "share_of_atoms": 0.5, "formation_energy_eV_per_atom": -0.433, "structure_is_from": "Alexandria"}], "energy_above_that_mixture_meV_per_atom": 52}, "notes_on_the_results": {"notes": ["The crystal lies 80 meV per atom above another structure of this formula, one from OQMD in space group P4/mmm. That structure has a formation energy of −0.524 eV per atom and 18.2 Å³ per atom, and is listed with 4 atoms in its primitive cell. On its own mesh of k-points, that structure's gap is zero in r²SCAN.", "No lower state came from starting with parallel spins."]}, "run_times": {"relaxation_and_ground_state": ["The learned potential PET-MAD, first guess at the structure, which DFT may not use (4 atoms): 10 s on 4 vCPUs (AMD EPYC).", "r²SCAN single point, 4 runs (4 atoms): from 3 s (432 k-points, light settings) to 8 s (432 k-points, spin-polarised, light settings) on 4 vCPUs, summing to 25 s.", "r²SCAN relaxation, 2 runs (4 atoms): 6 s (8×8×8 k-mesh, 5 steps) and 15 s (14×14×14 k-mesh, 4 steps) on 4 vCPUs (Intel Xeon).", "r²SCAN single point with band energies (4 atoms, 9×9×9 k-mesh, bands at 108 k-points): 9 s on 4 vCPUs (AMD EPYC).", "Together these used 4.3 vCPU-minutes."]}}